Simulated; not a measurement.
{"formula": "C2H3KN4O4", "space_group": "P2_1/c", "property": "band gap", "method": {"name": "HSE06, without phonons or spin–orbit coupling, but for the values that name the coupling", "program": "dft", "known_error": "In our tests on 150 semiconductors to which it gave 1 to 4 eV, HSE06 missed the measured gap by 0.3 eV on average, and was up to about 1 eV too narrow in ionic ones."}, "notes": ["HSE06's band edges were sought on its k-mesh, at points where the ground state's bands lie at or near their edges, and where its own levels pointed to a narrower gap. So a place that symmetry doesn't fix is usually taken from those bands, and is only rough.", "Coordinates of k are in the reciprocal axes of the conventional cell."], "caution": "The crystal's structure or ground state is in some doubt; see the notes after the results.", "structure": {"cell": {"a": 6.953, "b": 12.956, "c": 6.817, "beta": 104.86}, "sites": [["K", "4e", 0.2042, 0.1414, 0.4315], ["C", "4e", 0.1899, 0.6566, 0.4979], ["C", "4e", 0.3634, 0.6229, 0.4231], ["O", "4e", 0.1495, 0.5321, 0.1844], ["O", "4e", 0.2952, 0.1261, 0.0225], ["O", "4e", 0.4378, 0.2068, 0.8172], ["O", "4e", 0.461, 0.526, 0.1815], ["N", "4e", 0.0988, 0.7428, 0.4478], ["N", "4e", 0.1377, 0.5882, 0.6251], ["N", "4e", 0.3281, 0.5586, 0.257], ["N", "4e", 0.4494, 0.1515, 0.9721], ["H", "4e", 0.0001, 0.5932, 0.649], ["H", "4e", 0.1674, 0.7163, 0.8577], ["H", "4e", 0.2039, 0.5184, 0.6375]], "relaxed_in": "r²SCAN+rVV10", "starting_structure": "a measured one from the Crystallography Open Database"}, "values": {"band_gap_eV": 3.3, "gap_type": "indirect, but nearly direct", "valence_top_at": "near k = (0.11, 0.03, −0.2)", "conduction_bottom_at": "Γ", "least_direct_gap_eV": 3.31, "least_direct_gap_at": "near k = (0.11, 0, −0.16)", "band_gap_with_spin_orbit_eV": 3.3}, "ground_state": {"method": "r²SCAN+rVV10", "program": "dft", "energy_above_hull_meV_per_atom": 574, "band_gap_eV": 2.38, "magnetic_order": "none"}, "notes_on_the_results": {"notes": ["At their nearest, the two edges' k-points lie 0.19 Å⁻¹ apart.", "Spin–orbit coupling doesn't change the gap in r²SCAN on this structure, and so is taken not to change HSE06's.", "The remaining notes are on the crystal's structure and ground state.", "Its volume ends 5% smaller than in the measured structure from which it began."]}, "run_times": {"this_property": ["HSE06 single point with band energies (56 atoms, 18 k-points, bands at 8 k-points): 47 s on 32 vCPUs (AMD EPYC).", "r²SCAN single point, 2 runs (56 atoms): 9 s (18 k-points) and 17 s (72 k-points) on 16 vCPUs (AMD EPYC).", "r²SCAN single point with band energies, 3 runs (56 atoms, 18 k-points): from 11 s (bands at 23 k-points) to 26 s (bands at 75 k-points) on 16 vCPUs (AMD EPYC), summing to 51 s.", "r²SCAN+SOC single point with band energies (56 atoms, 18 k-points, with a search for the band edges over many further k-points): 33 s on 16 vCPUs (AMD EPYC).", "Together these used 54 vCPU-minutes.", "Of these, the runs added for a study of the band edges with spin–orbit coupling (methods run: r²SCAN, r²SCAN+SOC) used 29 vCPU-minutes.", "A calculation may also rest on runs that weren't added for it."]}}